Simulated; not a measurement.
{"formula": "Cd4Se3S", "space_group": "Pmn2_1", "property": "point defect", "of": {"defect": "S on Cd's site", "site": ["Cd", "2a", 0, 0.83, 0.4846]}, "method": {"name": "DD-RSH-CAM supercell at one k-point, with the atoms held where r²SCAN+rVV10 left them after a search in PBEsol, and corrected for its size", "program": "VASP 6.6.1, with our DFT code for the band gap and the permittivities, and pydefect 0.10.1 for the correction", "known_error": "This sort of defect wasn't checked systematically, but donors' levels deeper than 0.1 eV were 0.4 eV from measured ones on average, and anion vacancies' 0.2 eV."}, "notes": ["Charges from +4 to −2 were calculated, in a supercell of 48 atoms whose images lie 10.2 Å apart. There, at one mean-value k-point, away from Γ, VASP relaxed 24 defect structures with PBEsol, and then, with r²SCAN+rVV10, the best at each charge that the defect held. A relaxation stops, often at its first step in the second functional, once it is predicted to gain under 4 meV more in the first or 8 meV in the second, and that gain is counted. One that runs out of steps may have up to 50 meV left. The size correction (after Kumagai and Oba) uses a static permittivity of 9.2 to 9.8 by axis. Of three sites it is on the one that is lowest at a charge of +4, by 0.04 and 0.11 eV in PBEsol. Its other charges were started only there, and on another site its levels may differ.", "The remaining notes are on the crystal's structure and ground state.", "The gap in r²SCAN+rVV10 is typically 20 to 30% too narrow, by our tests."], "caution": "Some of these results are doubtful; see the notes after them.", "values": {"host_band_gap_eV": 2.25, "stable_charges": [2, 1, 0, -2], "further_charges_may_be_stable": true, "transition_levels": [{"charges": "+2/+1", "above_valence_band_eV": 0.33, "below_conduction_band_eV": 1.92}, {"charges": "+1/0", "above_valence_band_eV": 0.77, "below_conduction_band_eV": 1.48}, {"charges": "0/-2", "above_valence_band_eV": 1.87, "below_conduction_band_eV": 0.38}]}, "structure": {"cell": {"a": 8.544, "b": 7.399, "c": 6.966}, "sites": [["Cd", "2a", 0, 0.1551, 0], ["Cd", "2a", 0, 0.83, 0.4846], ["Cd", "4b", 0.2437, 0.6707, 0.0009], ["Se", "2a", 0, 0.1633, 0.6203], ["Se", "4b", 0.2491, 0.3324, 0.1211], ["S", "2a", 0, 0.8316, 0.1202]], "relaxed_in": "r²SCAN+rVV10", "starting_structure": "a calculated one from the Alexandria database"}, "ground_state": {"method": "r²SCAN+rVV10", "program": "our DFT code", "energy_above_hull_meV_per_atom": 2, "magnetic_order": "none"}, "notes_on_the_results": {"notes": ["VASP then ran DD-RSH-CAM on five of the defect's structures and on the perfect cell, with the atoms held. Those are the states that were stable in r²SCAN or might become so, and the hybrid hasn't tested any other charge. The valence-band top is the perfect cell's highest level, moved by r²SCAN's step from its k-point to the true top, and the gap of 2.2 eV is DD-RSH-CAM's by our DFT code. DD-RSH-CAM's share of exact exchange falls from 100% at short range to 16% at long range, which is the inverse of the crystal's electronic permittivity, and is half way between at 0.4 Å.", "As the Fermi level rises through the gap, the defect's charge goes from +2 to +1, then 0, then −2. (+2/+1) lies 0.33 eV above the valence-band top and 1.92 eV below the conduction-band bottom. (+1/0) lies 0.77 eV above the valence-band top and 1.48 eV below the conduction-band bottom. (0/−2) lies 1.87 eV above the valence-band top and 0.38 eV below the conduction-band bottom. It takes more than one electron at once, but there the charge −1 lies 0.07 eV higher, so near that a negative U isn't shown.", "Counting from the valence-band top, the study from r²SCAN+rVV10's energies, in HSE06's gap of 1.7 eV, has (+2/+1) at 0.11 eV; (+1/0) at 0.49 eV; (0/−2) at 1.42 eV. That puts (+2/+1) 1.62 eV, (+1/0) 1.23 eV and (0/−2) 0.30 eV below HSE06's conduction-band bottom.", "At a charge of +2, it has 1 S at 2.07 Å and 3 Se at 2.43 to 2.72 Å, where Cd had 1 S at 2.54 Å and 3 Se at 2.64 Å. At a charge of +1, with one unpaired electron and 72% of the atoms' spin on one Se and one S, it has 1 S at 2.14 Å and 2 Se at 2.41 to 2.74 Å, where Cd had 1 S at 2.54 Å and 3 Se at 2.64 Å (of which 1 Se is now 3.07 Å away), and lies 0.5 Å off the site. At a charge of 0, it has 3 Se at 2.43 to 2.50 Å, where Cd had 1 S at 2.54 Å and 3 Se at 2.64 Å (of which 1 S is now 3.35 Å away), and lies 0.9 Å off the site. At a charge of −2, it has 1 Se at 2.23 Å and 1 Cd at 2.54 Å, where Cd had 1 S at 2.54 Å and 3 Se at 2.64 Å (of which 2 Se are now 3.37 to 3.88 Å away and 1 S is now 3.33 Å away), and lies 2.0 Å off the site, and one Se atom has moved 1.0 Å away from the defect's site.", "At a charge of +2, DD-RSH-CAM leaves a force of 0.8 eV/Å, net of any in the perfect cell, on an atom, so that state might gain up to some tenths of an eV by relaxing.", "At a charge of −2 it has moved so far that it is really an interstitial beside a vacancy. Places off the site weren't searched at a charge of +4, and so small an ion may lie lower at one. Only the nearest neighbours are listed, so longer bonds may be left out."]}, "run_times": {"this_property": ["Our DFT code, r²SCAN DFPT permittivity and Born charges with their ground state (16 atoms, 54 k-points, 250-point k-mesh for the density and further k-points of its own for the field's response): 12 s on one H100 GPU.", "Our DFT code, RPA@r²SCAN dielectric matrix at one q-point with its ground state (16 atoms, 2 k-points, 1,837 empty bands, 150 eV screening cutoff): 85 s on 16 vCPUs (AMD EPYC).", "Our DFT code, DD-RSH-CAM single point (16 atoms, 36 k-points): 5.3 min on 16 vCPUs (AMD EPYC).", "Our DFT code, r²SCAN single point, 2 runs (16 atoms): 14 s (24 k-points) and 53 s (96 k-points) on 4 vCPUs (AMD EPYC).", "Our DFT code, r²SCAN single point with band energies (16 atoms, 24 k-points, bands at 54 k-points): 22 s on 16 vCPUs (AMD EPYC).", "Our DFT code, r²SCAN single point with band energies, 2 runs (16 atoms, bands at 4 k-points): 22 s (24 k-points) and 43 s (54 k-points) on 4 vCPUs (AMD EPYC).", "Our DFT code, HSE06 single point (16 atoms, 36 k-points): 3.8 min on 16 vCPUs (AMD EPYC).", "Our DFT code, r²SCAN DFPT Γ-point phonons, permittivity and Born charges with their ground state (16 atoms, 54 k-points, 250-point k-mesh for the density and further k-points of its own for the field's response): 6.5 min on 16 vCPUs (AMD EPYC).", "pydefect, finite-size charge corrections, 27 runs: 2 to 3 s each on 4 vCPUs, summing to 60 s.", "Its runs, timed or not, include those on the perfect crystal, and the semilocal search for the defect's structures."]}}